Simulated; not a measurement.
{"formula": "Sc2AsSe", "space_group": "P6_3/mmc", "property": "Bader charges", "method": {"name": "r²SCAN, with Bader's analysis of the density", "program": "our DFT code", "known_error": "In our tests on over 100 crystals, our DFT code's and VASP's mean charges of an element differed by 0.01 e in the median, and by about 0.3 e at most, in perchlorates, where our DFT code's match a calculation with all the electrons."}, "notes": ["A Bader charge is not an oxidation state: in a salt it's usually smaller, and in an alloy it also counts how the atoms share the space.", "Our own script averages the atoms' charges, and gives any maximum of the density on a bond between two like atoms of a non-metal or metalloid to those atoms.", "Electrons between the atoms, as in an electride, count as an atom's unless the density has a maximum there."], "structure": {"cell": {"a": 3.843, "c": 12.899}, "sites": [["Sc", "4f", "1/3", "2/3", 0.6156], ["As", "2a", 0, 0, 0], ["Se", "2c", "1/3", "2/3", 0.25]], "relaxed_in": "r²SCAN", "starting_structure": "a calculated one from the Alexandria database"}, "values": {"mean_charges_e": {"Sc": 1.63, "As": -1.85, "Se": -1.42}, "mean_basin_volumes_Å3": {"Sc": 11.3, "As": 29.8, "Se": 30.1}}, "ground_state": {"method": "r²SCAN", "program": "our DFT code", "energy_above_hull_meV_per_atom": 0, "magnetic_order": "none"}, "run_times": {"this_property": ["Our DFT code, r²SCAN single point with Bader charges (8 atoms, 676 k-points): 18 s on 4 vCPUs (AMD EPYC)."]}}